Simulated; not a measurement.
{"formula": "Cu2FeIrO4", "space_group": "P-3m1", "property": "Mössbauer parameters", "of": {"nucleus": "193Ir"}, "method": {"name": "r²SCAN", "program": "dft", "known_error": "These runs use the DFT code's usual PAW data, as the ground state did."}, "notes": ["The hyperfine field rests on the calculated magnetic order, leaves out its orbital and dipolar parts, which can be as large, and isn't given as a value. It has hardly been tested at this nucleus, and may be several times off.", "Spin–orbit coupling is left out, which can move the gradients at and beside Ir. In our tests it moved some heavy elements' by next to nothing, and Bi's in Bi₂Se₃ by over half.", "The gradients are those of the magnetic state, whose order, uneven filling of the orbitals or slight distortion can give a site a gradient or an asymmetry that the structure's symmetry forbids.", "The remaining notes are on the crystal's structure and ground state.", "r²SCAN binds monovalent Cu in oxides too weakly against divalent Cu and the metal, by about 0.1 eV for each Cu atom in our test against measurement. So it makes Cu₂O unstable against CuO and Cu, though the real one is stable.", "In our tests on oxides, the gap in r²SCAN with a U missed measured ones by 0.5 eV on average, and was about as often too wide as too narrow.", "With spin–orbit coupling a gap in r²SCAN+U is usually too narrow, so it needn't be nearer the real one than the gap without.", "r²SCAN+U can choose the wrong magnetic order, or give one to a crystal that really has none."], "caution": "The crystal's structure or ground state is in some doubt; see the notes after the results.", "structure": {"cell": {"a": 3.12, "c": 11.278}, "sites": [["Cu", "2d", "1/3", "2/3", 0.2493], ["Fe", "1a", 0, 0, 0], ["Ir", "1b", 0, 0, 0.5], ["O", "2d", "1/3", "2/3", 0.0878], ["O", "2d", "1/3", "2/3", 0.4124]], "relaxed_in": "r²SCAN+U (U = 2.5 eV on Fe)", "starting_structure": "a calculated one from the Open Quantum Materials Database"}, "values": {"sites": {"Ir": {"isomer_shift_mm_per_s": -1.98, "quadrupole_splitting_mm_per_s": 0.78, "Vzz_1e21_V_per_m2": 5.07, "asymmetry": 0.06, "Vzz_axis": "along c", "contact_hyperfine_field_T": null}}}, "ground_state": {"method": "r²SCAN+U", "program": "dft", "energy_above_hull_meV_per_atom": 114, "magnetic_order": "antiferromagnetic"}, "notes_on_the_results": {"notes": ["The parameters are for atoms at rest. Velocities are for the γ ray of 73 keV. They are calculated without the U, on the structure and in the magnetic order that r²SCAN+U gave. The splitting has the sign of eQVzz, for the ground level's tabulated quadrupole moment Q of +751 mb (Stone, IAEA, INDC(NDS)-0833, 2021).", "At Ir the calculation gives a contact hyperfine field of zero.", "By Löwdin's projections in the DFT code, Ir's d orbitals hold 7.39 electrons, and dxy + dx²−y² − (dxz + dyz)/2 − dz² is −0.23, with z along the axis of Vzz. These counts move charge from anions to cations, so they compare only between sites with like neighbours, and to about 0.03 electron. A positive imbalance makes Vzz more positive, but uneven p orbitals, which aren't counted, often outweigh it.", "The isomer shift is against Ir metal, from the density at the nucleus by a straight line that is fitted to the measured shifts of 7 sites. So few sites make the known error itself unsure, and five of them are complex ions, which we calculated in salts of our own choice.", "The remaining notes are on the crystal's structure and ground state.", "In its magnetic order, a distortion shifts atoms by up to 0.01 Å, which is averaged out in the structure that is given.", "The ground state's band edges weren't searched for again with spin–orbit coupling, so its gap with that may be too wide."]}, "run_times": {"this_property": ["r²SCAN single point with electric field gradients (32 atoms, 96 k-points, spin-polarised): 2.0 min on 16 vCPUs (Intel Xeon).", "r²SCAN single point, 2 runs (32 atoms, spin-polarised): 13 s (25 k-points) and 49 s (96 k-points) on 16 vCPUs (AMD EPYC).", "r²SCAN single point (32 atoms, 96 k-points, spin-polarised): 62 s on 16 vCPUs (AMD EPYC).", "Together these used 66 vCPU-minutes."]}}